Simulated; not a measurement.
{"material": "amorphous SiO₂/largely crystalline HfO₂ with an oxide layer of 75% P and 25% Y", "family": "dipole layers between amorphous silica and largely crystalline hafnia", "design": {"dopant": "P", "codopant": "Y", "share": 25}, "added_cations_1e14_per_cm2": {"P": 5.44, "Y": 1.81}, "method": "Learned potentials made this structure. NEP89 quenched the two films, and PET-MAD relaxed them, and then, with every mass set to 25 u, melted the middle of the stack at 5000 K, held it at 3200 K for 4.5 ps, cooled it to 1400 K in 9 ps and then to 100 K, and relaxed it. r²SCAN at 500 eV (PAW, Γ point, dipole correction) then relaxed it for up to 12 steps, towards 0.12 eV/Å. Atoms tagged 0 stayed where the potentials put them, and those tagged 2 moved as one body. The undoped stacks' and crystalline oxides' values were calculated beforehand in the DFT code, with the same PAW files. A threshold shift is the vacuum step of a blank, which is the same stack with a layer of HfO₂, less this stack's. Each film's order is measured by the strongest Bragg peak of its outermost 12 cations, which is 1 in a perfect crystal. With only that many atoms, even a glass has a sizeable peak by chance. They are mostly atoms that are held during the melt, so either film can be less ordered nearer the layer. A cell counts only if a chain of bonds to oxygen joins the silica to the hafnia. By our own rule, a bond is within 1.25 times the sum of two covalent radii, or 3.1 Å for Ag, Cd, Hg, Tl, Pb, Bi and Po. This test wasn't applied to the blank's cells, or to those of the check against measurements. In trials with P alone, no chain of bonds joined the silica to the hafnia in 3 of 16 cells. The shift of such a cell is that of two separate faces with the oxide between them, and not of a bonded gate stack.", "check_against_measurements": "This method missed its check: for six elements, differences between mean shifts were 0.32 V off, where 0.25 was allowed and predicting no change gives 0.44. That supports a large change's direction, and not its size. The other quantities are unchecked. No measured shift was compared for P. Measured with Y alone, in other stacks: −0.14 V for 0.1 nm of its oxide, and −0.22 V for 0.7 nm (Zheng et al., IEEE Transactions on Electron Devices, 2022).", "limits": "There is no silicon channel, gate metal or fixed charge, and the layer was put at the interface by hand. The potentials have no explicit long-range electrostatics. PET-MAD's energies favour large dipoles more than r²SCAN's do, so it probably exaggerates differences between layers. The slab's free faces can set its gap. The melt's height is fixed by an assumed volume for each oxide, which the added thickness mostly repeats.", "zero_of_the_shifts": "The blank only adds HfO₂ to HfO₂, which should shift nothing, yet its vacuum step lies 0.26 ± 0.05 V from that of the stack with no layer, for an unknown cause. So the zero of these shifts is unsure by about that much, and those from the blank were mostly more negative than the measured ones.", "threshold_shift_of_all_cells_V": {"mean": -0.42, "standard_error": 0.111, "cells": 114, "mean_from_the_stack_with_no_layer": -0.139}, "r2SCAN": {"vacuum_step_hafnia_less_silica_eV": -2.892, "slab_gap_eV": 2.836, "highest_filled_state_shares": {"O": 0.95, "Si": 0.04, "Hf": 0.0, "P": 0.0, "Y": 0.01}, "lowest_empty_state_shares": {"O": 0.4, "Si": 0.0, "Hf": 0.6, "P": 0.0, "Y": 0.0}, "threshold_shift_V": 1.876, "largest_force_left_eV_per_angstrom": 0.082, "dopants": {"P": {"effective_coordination_number": 3.8, "oxygen_bond_angstrom": 1.536, "share_of_its_oxygens_on_Si": 0.14, "share_of_its_oxygens_on_Hf": 0.45}, "Y": {"effective_coordination_number": 4.89, "oxygen_bond_angstrom": 2.267, "share_of_its_oxygens_on_Si": 0.36, "share_of_its_oxygens_on_Hf": 0.18}}, "strongest_Bragg_peak_of_the_outermost": {"Hf": 1.0, "Si": 0.59}, "fewest_bonds_to_cut_to_part_the_films": 5, "Si_O_Si_bridges": 45, "oxygens_on_one_Si": 6, "O_O_bonds": 0}, "structure_from_the_learned_potentials": {"cell_angstrom": [10.5, 10.5, 30.0], "elements": "O Si O O O Si Si Si Si O O Si O O O O Si O O O O O O Si O Si O O O O O Si O O O O Si O O Si O O Si O Si Si O O O Si Si Si Si O Si Si O Si O O O Si Si O O O O O O O O O O Hf O O O Hf Hf Hf O O O Hf O O O O Hf Hf Hf Hf O Hf Hf O O O O O Hf Hf O O O Hf Hf Hf O O O O O O O Hf O O O O O O O Hf O O Hf Hf Hf O O Hf O O O O Hf O O O O O O Hf O O O O O O O O P P O O O O Y O P O P Y O O O P P O", "tags": "10011101111111000001100011010111011110101011100001010001110100000111000122221112212121111111212211222121222122221112111221121212211122112211221211111111111111111111111111", "positions_angstrom": [[3.913, 9.567, 12.172], [4.524, 10.298, 5.745], [1.972, 4.996, 6.291], [3.377, 0.11, 9.675], [2.11, 3.348, 11.445], [3.675, 3.135, 11.714], [3.104, 3.962, 6.861], [2.288, 7.12, 12.387], [4.634, 8.407, 13.053], [0.731, 8.451, 10.225], [1.53, 5.711, 12.367], [0.636, 9.33, 11.596], [4.038, 3.719, 13.168], [8.234, 4.321, 10.985], [4.598, 0.019, 7.383], [3.506, 0.895, 5.081], [0.924, 6.164, 6.756], [7.426, 4.479, 6.138], [9.435, 8.549, 8.455], [3.381, 7.417, 13.614], [7.163, 10.375, 12.134], [1.912, 10.171, 6.686], [0.801, 6.593, 8.325], [9.848, 1.529, 6.089], [1.615, 0.119, 11.534], [0.91, 4.371, 11.693], [3.828, 8.836, 5.521], [8.81, 1.841, 11.713], [4.62, 3.964, 6.194], [3.883, 2.968, 15.733], [5.09, 6.171, 9.638], [10.345, 7.523, 9.264], [3.237, 8.404, 8.039], [5.839, 4.41, 14.776], [10.237, 3.817, 12.665], [6.95, 9.827, 16.599], [3.211, 0.206, 11.288], [7.57, 10.186, 7.338], [0.234, 4.526, 10.221], [2.565, 8.672, 6.565], [9.668, 9.838, 11.899], [9.697, 3.078, 6.496], [8.751, 3.36, 12.184], [3.146, 7.246, 10.994], [4.722, 7.447, 10.53], [2.15, 1.126, 5.964], [9.974, 0.565, 7.402], [9.91, 5.659, 6.372], [6.497, 2.114, 6.725], [4.744, 4.665, 9.201], [7.138, 0.727, 6.154], [8.461, 0.285, 11.333], [8.919, 4.444, 6.844], [8.658, 4.427, 8.462], [4.135, 9.626, 8.668], [9.2, 4.966, 9.88], [5.123, 8.75, 9.623], [4.893, 3.108, 14.41], [6.092, 4.233, 8.34], [3.907, 1.559, 11.735], [2.488, 2.455, 6.86], [8.942, 10.105, 8.22], [6.124, 3.7, 6.797], [1.508, 7.546, 6.082], [8.492, 1.073, 5.31], [5.502, 7.565, 11.963], [8.575, 0.196, 9.691], [9.251, 6.578, 9.993], [3.309, 4.565, 8.326], [6.03, 0.002, 5.209], [0.724, 1.404, 5.232], [4.571, 3.783, 10.535], [3.626, 2.746, 23.1], [5.376, 3.863, 23.382], [0.129, 5.273, 22.9], [5.369, 5.234, 24.851], [3.99, 6.966, 19.891], [7.119, 0.213, 20.757], [7.218, 5.349, 20.807], [7.129, 1.28, 24.491], [7.126, 0.023, 22.909], [9.029, 1.356, 20.939], [1.875, 10.484, 24.863], [5.643, 2.604, 18.815], [7.123, 7.997, 23.092], [5.386, 9.399, 21.24], [1.816, 9.355, 21.254], [0.081, 3.771, 19.412], [5.352, 8.293, 19.086], [3.698, 0.22, 20.848], [0.18, 5.334, 20.767], [1.878, 2.914, 19.134], [3.614, 5.274, 22.9], [8.795, 2.791, 19.467], [8.88, 3.862, 23.385], [8.873, 5.236, 24.852], [5.274, 1.407, 20.575], [3.544, 9.462, 19.302], [8.881, 10.484, 24.861], [5.376, 10.484, 24.865], [5.374, 9.114, 23.392], [3.51, 5.166, 20.713], [3.623, 0.022, 22.908], [4.833, 8.128, 17.286], [0.128, 2.747, 23.102], [3.62, 6.525, 24.485], [1.876, 3.864, 23.388], [0.161, 0.193, 20.819], [0.128, 0.024, 22.904], [0.122, 7.998, 23.095], [5.38, 2.427, 24.911], [1.868, 7.677, 24.915], [8.863, 4.077, 21.248], [6.837, 6.885, 19.559], [0.132, 9.284, 19.161], [3.627, 1.277, 24.491], [5.376, 4.574, 21.287], [8.998, 6.547, 20.844], [9.29, 10.38, 17.291], [1.879, 2.426, 24.919], [5.374, 7.674, 24.913], [1.324, 9.954, 17.045], [7.276, 1.442, 19.158], [7.121, 6.527, 24.481], [2.003, 1.362, 20.532], [7.119, 5.273, 22.896], [2.143, 7.972, 19.707], [8.874, 9.115, 23.388], [0.128, 1.276, 24.492], [8.948, 9.323, 21.162], [1.807, 6.568, 21.079], [8.666, 7.992, 19.464], [7.13, 2.748, 23.098], [8.87, 7.677, 24.912], [7.144, 4.008, 19.332], [1.864, 4.014, 21.239], [1.872, 9.115, 23.389], [3.622, 7.998, 23.101], [8.132, 4.25, 15.686], [3.841, 3.52, 19.434], [1.873, 5.235, 24.862], [8.877, 2.427, 24.918], [8.785, 9.196, 15.079], [0.122, 6.529, 24.485], [4.402, 1.427, 17.734], [3.314, 0.495, 15.718], [5.189, 9.013, 14.411], [6.514, 2.858, 16.979], [7.146, 9.346, 19.319], [1.197, 8.28, 12.693], [0.23, 6.646, 18.994], [0.225, 1.134, 18.788], [8.325, 9.243, 16.494], [7.319, 4.747, 14.404], [8.984, 2.846, 17.464], [7.598, 6.124, 14.049], [2.117, 7.372, 17.662], [2.117, 5.116, 18.721], [6.916, 0.076, 14.3], [0.623, 5.508, 16.636], [1.231, 6.079, 17.823], [7.661, 3.623, 13.353], [3.432, 1.729, 16.562], [3.432, 8.806, 15.934], [5.58, 1.733, 14.152], [2.148, 2.238, 17.265], [8.131, 1.721, 15.369], [7.931, 2.812, 16.362], [0.195, 10.335, 17.903], [8.627, 8.028, 17.417]]}, "structure_after_r2SCAN": {"cell_angstrom": [10.5, 10.5, 30.0], "elements": "O Si O O O Si Si Si Si O O Si O O O O Si O O O O O O Si O Si O O O O O Si O O O O Si O O Si O O Si O Si Si O O O Si Si Si Si O Si Si O Si O O O Si Si O O O O O O O O O O Hf O O O Hf Hf Hf O O O Hf O O O O Hf Hf Hf Hf O Hf Hf O O O O O Hf Hf O O O Hf Hf Hf O O O O O O O Hf O O O O O O O Hf O O Hf Hf Hf O O Hf O O O O Hf O O O O O O Hf O O O O O O O O P P O O O O Y O P O P Y O O O P P O", "tags": "10011101111111000001100011010111011110101011100001010001110100000111000122221112212121111111212211222121222122221112111221121212211122112211221211111111111111111111111111", "positions_angstrom": [[4.056, 9.564, 12.191], [4.524, 10.298, 5.745], [1.972, 4.996, 6.291], [3.382, 0.088, 9.693], [2.204, 3.313, 11.573], [3.787, 3.11, 11.748], [3.104, 3.962, 6.861], [2.365, 7.11, 12.37], [4.776, 8.359, 12.99], [0.764, 8.465, 10.222], [1.621, 5.694, 12.344], [0.717, 9.319, 11.609], [4.283, 3.6, 13.205], [8.314, 4.289, 10.987], [4.598, 0.019, 7.383], [3.506, 0.895, 5.081], [0.924, 6.164, 6.756], [7.426, 4.479, 6.138], [9.435, 8.549, 8.455], [3.497, 7.394, 13.58], [7.256, 10.277, 12.135], [1.912, 10.171, 6.686], [0.801, 6.593, 8.325], [9.848, 1.529, 6.089], [1.724, 0.088, 11.615], [0.99, 4.34, 11.704], [3.828, 8.836, 5.521], [8.853, 1.809, 11.735], [4.62, 3.964, 6.194], [4.117, 2.708, 15.731], [5.091, 6.186, 9.558], [10.363, 7.536, 9.264], [3.237, 8.404, 8.039], [6.032, 4.231, 14.94], [10.311, 3.796, 12.676], [7.302, 9.56, 16.614], [3.306, 0.184, 11.309], [7.57, 10.186, 7.338], [0.305, 4.469, 10.228], [2.565, 8.672, 6.565], [9.762, 9.854, 11.921], [9.697, 3.078, 6.496], [8.832, 3.333, 12.181], [3.204, 7.286, 10.978], [4.773, 7.447, 10.47], [2.15, 1.126, 5.964], [9.974, 0.565, 7.402], [9.91, 5.659, 6.372], [6.497, 2.114, 6.725], [4.744, 4.668, 9.183], [7.138, 0.727, 6.154], [8.533, 0.256, 11.332], [8.919, 4.444, 6.844], [8.658, 4.427, 8.462], [4.135, 9.626, 8.668], [9.27, 4.937, 9.87], [5.16, 8.767, 9.596], [5.134, 2.938, 14.42], [6.092, 4.233, 8.34], [4.033, 1.537, 11.706], [2.488, 2.455, 6.86], [8.942, 10.105, 8.22], [6.124, 3.7, 6.797], [1.508, 7.546, 6.082], [8.492, 1.073, 5.31], [5.593, 7.504, 11.886], [8.612, 0.189, 9.7], [9.322, 6.549, 10.017], [3.309, 4.565, 8.326], [6.03, 0.002, 5.209], [0.724, 1.404, 5.232], [4.591, 3.832, 10.553], [4.045, 2.4, 23.045], [5.795, 3.516, 23.326], [0.548, 4.927, 22.844], [5.788, 4.887, 24.795], [4.4, 6.604, 19.802], [7.522, -0.154, 20.698], [7.63, 4.981, 20.736], [7.548, 0.934, 24.436], [7.546, -0.323, 22.854], [9.436, 0.987, 20.892], [2.294, 10.137, 24.808], [6.038, 2.227, 18.743], [7.543, 7.651, 23.037], [5.792, 9.045, 21.213], [2.234, 8.988, 21.189], [0.489, 3.393, 19.38], [5.758, 7.912, 18.943], [4.112, -0.157, 20.787], [0.583, 4.979, 20.699], [2.292, 2.566, 19.112], [4.034, 4.927, 22.845], [9.202, 2.415, 19.389], [9.299, 3.515, 23.329], [9.292, 4.89, 24.796], [5.675, 1.032, 20.508], [3.979, 9.092, 19.236], [9.301, 10.138, 24.806], [5.796, 10.138, 24.809], [5.793, 8.768, 23.336], [3.93, 4.821, 20.649], [4.042, -0.324, 22.852], [5.185, 7.735, 17.178], [0.548, 2.4, 23.047], [4.039, 6.178, 24.43], [2.296, 3.518, 23.333], [0.56, -0.18, 20.754], [0.547, -0.322, 22.848], [0.542, 7.652, 23.04], [5.799, 2.08, 24.856], [2.288, 7.331, 24.86], [9.272, 3.712, 21.194], [7.238, 6.509, 19.486], [0.5, 8.915, 19.095], [4.047, 0.931, 24.436], [5.788, 4.226, 21.242], [9.398, 6.181, 20.783], [9.701, 10.043, 17.186], [2.298, 2.08, 24.863], [5.793, 7.328, 24.858], [1.741, 9.6, 17.04], [7.681, 1.072, 19.1], [7.54, 6.181, 24.425], [2.416, 0.991, 20.481], [7.538, 4.926, 22.84], [2.568, 7.605, 19.627], [9.294, 8.768, 23.332], [0.548, 0.929, 24.436], [9.358, 8.949, 21.113], [2.211, 6.22, 21.009], [9.057, 7.624, 19.394], [7.55, 2.401, 23.042], [9.289, 7.33, 24.857], [7.542, 3.625, 19.287], [2.286, 3.669, 21.19], [2.291, 8.768, 23.333], [4.041, 7.651, 23.046], [8.401, 4.021, 15.699], [4.257, 3.183, 19.383], [2.292, 4.888, 24.807], [9.297, 2.081, 24.863], [9.055, 8.893, 14.999], [0.541, 6.182, 24.43], [4.744, 1.109, 17.661], [3.626, 0.212, 15.637], [5.42, 8.845, 14.361], [6.885, 2.497, 16.93], [7.54, 8.979, 19.279], [1.269, 8.249, 12.695], [0.588, 6.248, 18.916], [0.58, 0.765, 18.752], [8.654, 8.938, 16.425], [7.488, 4.624, 14.524], [9.351, 2.537, 17.386], [7.732, 6.035, 14.308], [2.474, 7.007, 17.602], [2.507, 4.761, 18.676], [7.163, -0.121, 14.284], [1.029, 5.1, 16.571], [1.606, 5.699, 17.757], [7.755, 3.609, 13.364], [3.744, 1.422, 16.51], [3.735, 8.512, 15.875], [5.861, 1.581, 14.173], [2.465, 1.866, 17.261], [8.503, 1.498, 15.245], [8.29, 2.542, 16.283], [0.573, 9.977, 17.848], [8.966, 7.721, 17.354]]}, "notes_on_the_results": {"note": "This is one small cell. Its step scatters from cell to cell by 0.6 to 1.2 V, depending on the layer, so only the mean of many is a prediction. A state's shares are as the DFT code divides it among the atoms, and another division would give other shares. In 26 of the 114 cells in the mean, cutting 3 bonds or fewer would part the two films. The other 88 have a mean shift of −0.44 ± 0.13 V."}, "run_times": ["melt and quench of 2 cells with the learned potential PET-MAD, 64 runs (170 atoms): 2,610 to 5,539 s each on 4 vCPUs (AMD EPYC, Intel Xeon).", "r²SCAN relaxation, 128 runs (170 atoms): 126 to 662 s each on 16 vCPUs (AMD EPYC, Intel Xeon).", "HSE06 single point, 3 runs (170 atoms): 481 to 887 s each on 16 vCPUs (AMD EPYC, Intel Xeon)."]}